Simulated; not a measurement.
{"formula": "HfZr3O8", "space_group": "P1", "property": "dielectric response", "method": {"name": "r²SCAN perturbation theory, at 0 K", "program": "dft", "known_error": "In our tests against measurements, in r²SCAN, electronic permittivities under 5, in transition metals' compounds, were typically 10% off (4 crystals), and static ones from 20 to 40 were 16% off (20, mostly measured at room temperature)."}, "notes": ["The indices and the reflectance, at normal incidence, hold well below the gap and above the vibrations, and the polarisability is by Clausius and Mossotti's relation. A single permittivity is a mean over directions, and the single index and the reflectance follow from the mean electronic permittivity. The principal indices are listed lowest first, and the birefringence is their spread.", "Tensors have x along a and y in the plane of a and b, and a Born tensor is that of the atom at its site's listed position, with a row for each direction of the field. An element's sites are numbered in the structure's order.", "The listed frequencies are harmonic, at Γ and transverse, with each degenerate set given once. Stability away from Γ wasn't calculated.", "The static permittivity is for a cell that keeps its shape, so it leaves out any part from a piezoelectric strain.", "The values leave out spin–orbit coupling.", "The remaining notes are on the crystal's structure and ground state.", "The gap in r²SCAN is typically 20 to 30% too narrow, by our tests."], "caution": "Some of these results are doubtful; see the notes after them.", "values": {"static_permittivity": 24.7, "electronic_permittivity": 4.96, "ionic_permittivity": 19.8, "refractive_index": 2.23, "principal_refractive_indices": [2.201, 2.211, 2.265], "birefringence": 0.064, "reflectance_below_the_gap": 0.144, "electronic_polarisability_Å3_per_formula_unit": 18.5, "static_permittivity_tensor": [[26.9, 0.1, -0.1], [0.1, 26.0, -0.1], [-0.1, -0.1, 21.2]], "electronic_permittivity_tensor": [[5.13, 0.01, 0], [0.01, 4.89, 0], [0, 0, 4.85]], "born_charges_e": [{"site": "Hf", "mean": 5.29, "tensor": [[5.56, -0.15, -0.37], [-0.23, 5.1, 0.04], [-0.01, -0.04, 5.19]]}, {"site": "Zr1", "mean": 5.36, "tensor": [[5.74, -0.17, 0.36], [-0.26, 5.14, -0.03], [-0.07, 0.01, 5.2]]}, {"site": "Zr2", "mean": 5.35, "tensor": [[5.6, 0.14, 0.31], [0.29, 5.25, 0.08], [0.01, -0.02, 5.2]]}, {"site": "Zr3", "mean": 5.35, "tensor": [[5.61, 0.23, -0.35], [0.26, 5.12, -0.07], [0.03, 0.05, 5.32]]}, {"site": "O1", "mean": -2.71, "tensor": [[-3.05, -0.76, 0.78], [-0.75, -2.57, -0.32], [0.99, -0.29, -2.51]]}, {"site": "O2", "mean": -2.71, "tensor": [[-3.06, -0.78, -0.79], [-0.74, -2.54, 0.29], [-1.01, 0.26, -2.52]]}, {"site": "O3", "mean": -2.69, "tensor": [[-2.96, 0.71, -0.75], [0.69, -2.55, -0.33], [-0.97, -0.32, -2.54]]}, {"site": "O4", "mean": -2.72, "tensor": [[-3.04, 0.77, 0.81], [0.76, -2.59, 0.32], [1.01, 0.3, -2.52]]}, {"site": "O5", "mean": -2.63, "tensor": [[-2.6, -0.28, 0.14], [-0.22, -2.58, 0.28], [0.18, 0.27, -2.72]]}, {"site": "O6", "mean": -2.64, "tensor": [[-2.62, -0.29, -0.12], [-0.24, -2.6, -0.27], [-0.15, -0.22, -2.71]]}, {"site": "O7", "mean": -2.63, "tensor": [[-2.6, 0.31, -0.11], [0.22, -2.59, 0.28], [-0.15, 0.24, -2.69]]}, {"site": "O8", "mean": -2.62, "tensor": [[-2.58, 0.28, 0.09], [0.2, -2.59, -0.26], [0.12, -0.23, -2.69]]}], "infrared_active_frequencies_cm-1": [124, 145, 159, 163, 175, 184, 191, 228, 254, 286, 289, 298, 305, 316, 326, 337, 356, 363, 384, 392, 398, 448, 469, 474, 515, 541, 568, 575, 619, 640, 668, 685, 729], "permittivity_that_each_adds": [2.26, 0.12, 0.36, 0.14, 0.36, 0.68, 0.29, 3.56, 1.88, 0.3, 0.56, 0.32, 0.03, 2.15, 0.29, 1.08, 0.26, 0.16, 1.78, 1.76, 0.2, 0.8, 0.08, 0.01, 0.19, 0.01, 0.0, 0.02, 0.04, 0.0, 0.0, 0.01, 0.08], "other_optical_frequencies_cm-1": [], "highest_polar_longitudinal_frequency_cm-1": 791}, "structure": {"cell": {"a": 5.062, "b": 5.088, "c": 5.276, "alpha": 89.92, "beta": 89.98, "gamma": 89.85}, "sites": [["Hf", "1a", 0, 0, 0], ["Zr", "1a", 0.0015, 0.4996, 0.5627], ["Zr", "1a", 0.534, 0.9992, 0.501], ["Zr", "1a", 0.5339, 0.4999, 0.0624], ["O", "1a", 0.1996, 0.8585, 0.6688], ["O", "1a", 0.2, 0.3551, 0.8999], ["O", "1a", 0.3337, 0.8597, 0.1672], ["O", "1a", 0.3392, 0.361, 0.4006], ["O", "1a", 0.732, 0.7508, 0.8025], ["O", "1a", 0.7329, 0.2495, 0.7626], ["O", "1a", 0.8059, 0.7519, 0.3005], ["O", "1a", 0.807, 0.2502, 0.261]], "relaxed_in": "r²SCAN", "starting_structure": "an ordered model of a disordered alloy, made by putting other elements into a structure from the Materials Project or the Crystallography Open Database and relaxing it with the learned potential PET-OMat"}, "ground_state": {"method": "r²SCAN", "program": "dft", "energy_above_hull_meV_per_atom": 18, "magnetic_order": "none"}, "notes_on_the_results": {"notes": ["The k-mesh may be coarse for the vibrations. It wasn't refined further, since a small error in their forces would change the static permittivity by under 4%.", "Of the 19.8 that the ions add to the mean permittivity, 3.56 comes from the vibration at 228 cm⁻¹ (kinetic energy 73% O and 23% Zr), 2.26 from that at 124 cm⁻¹ (68% O, 21% Zr and 11% Hf) and 2.15 from that at 316 cm⁻¹ (75% O and 19% Zr). The polar vibrations' mean frequency, weighted by what each adds and taken over inverse squares, is 225 cm⁻¹.", "The lowest optical vibration's kinetic energy is 68% O, 21% Zr and 11% Hf, and the highest one's 99% O."]}, "run_times": {"this_property": ["r²SCAN DFPT Γ-point phonons, permittivity and Born charges with their ground state (12 atoms, 72 k-points, further k-points of its own for the field's response): 3.4 min on 4 vCPUs (Intel Xeon Platinum 8259CL)."]}}